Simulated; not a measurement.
{"formula": "Ca3AgC", "space_group": "P-1", "property": "plasma frequency and Fermi velocity", "method": {"name": "r²SCAN", "program": "The DFT code and BoltzTraP2 26.3.1", "known_error": "In our tests on 28 metals, its plasma frequencies missed the measured ones by 13% in the median and were mostly too high, most of all in the magnets Fe and FeSn, at 1.7 and 2.6 times the measured."}, "notes": ["BoltzTraP2 interpolated the bands from 3076 irreducible k-points. The sums over the Fermi surface are at 300 K, without spin–orbit coupling. The plasma frequency is Drude's, unscreened. All electrons are taken to have one mean free path λ, which isn't calculated. Correlations that make electrons heavier are left out."], "values": {"plasma_frequency_eV": 2.56, "rms_fermi_velocity_1e5_m_per_s": 3.17, "resistivity_times_mean_free_path_1e-16_ohm_m2": 26.3, "lowest_plasma_frequency_eV": 1.9, "highest_plasma_frequency_eV": 3.02, "resistivity_times_mean_free_path_along_best_axis_1e-16_ohm_m2": 18.8, "resistivity_times_mean_free_path_along_worst_axis_1e-16_ohm_m2": 42.2}, "structure": {"cell": {"a": 4.116, "b": 8.017, "c": 8.746, "alpha": 81.6, "beta": 82.75, "gamma": 77.55}, "sites": [["Ca", "2i", 0.003, 0.2458, 0.4518], ["Ca", "2i", 0.3335, 0.9828, 0.8102], ["Ca", "2i", 0.4276, 0.5781, 0.183], ["Ag", "2i", 0.067, 0.308, 0.0727], ["C", "2i", 0.4014, 0.9462, 0.5106]], "relaxed_in": "r²SCAN", "starting_structure": "a calculated one from the Alexandria database"}, "ground_state": {"method": "r²SCAN", "program": "dft", "energy_above_hull_meV_per_atom": 102, "magnetic_order": "none"}, "notes_on_the_results": {"notes": ["The plasma frequency is 3.02 eV at 23° from the normal to the bc plane, 2.63 at 14° from b and 1.90 at 15° from the normal to the ab plane, with a root mean square of 2.56. On their own k-mesh, these sums have 0.69 states per eV and atom at the Fermi level.", "The resistivity times λ is 18.8 × 10⁻¹⁶ Ω m² at 20° from the normal to the bc plane, 26.7 at 10° from b and 42.2 at 15° from the normal to the ab plane, with a harmonic mean of 26.3."]}, "run_times": {"this_property": ["r²SCAN single point with band energies, 8 runs (10 atoms, 192 k-points): from 18 s (bands at 320 k-points) to 49 s (bands at 1,538 k-points) on 16 vCPUs (Intel Xeon), summing to 4.0 min.", "BoltzTraP2, band interpolation and Boltzmann transport, 4 runs (10 atoms): from 3 s (5 bands, 146 irreducible k-points) to 70 s (7 bands, 3,076 irreducible k-points) on 4 vCPUs (AMD EPYC), summing to 85 s.", "Together these used 69 vCPU-minutes."]}}